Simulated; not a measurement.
{"formula": "CaAg4Zn8", "space_group": "I4/mmm", "property": "relaxed structure and formation energy", "method": {"name": "r²SCAN", "program": "dft", "known_error": "On alloys and other crystals with few anions or none in our tests, it missed measured formation enthalpies by 0.05 eV per atom and volumes by 1.5% on average. Its competing phases and elements may have used any of our builds. Put on one zero, their energies agreed within 0.13 meV per atom in nine of ten, but about one magnetic run in fifty ended in another state."}, "notes": ["A learned potential took the relaxation's first steps, and DFT finished it. No distortion of lower symmetry was looked for, except any that an order of spins or orbitals brings, so the crystal may be unstable against one.", "The hull is built from a list of measured and predicted phases of these elements, in the same method. Most of those were relaxed by a learned potential and then loosely by DFT, which in a few left the potential's cell as it was.", "In our tests the cohesive energies of 22 transition metals missed by 0.4 eV per atom on average, and a compound carries its elements' errors in proportion.", "The states at the Fermi level are averaged over about 0.1 eV.", "A label such as Zn1 counts that element's sites, in the structure's order.", "The formation energy is relative to fcc Ca, fcc Ag and hcp Zn.", "Our list of phases has no other structure of this formula, so none was compared."], "structure": {"cell": {"a": 8.936, "c": 5.504}, "sites": [["Ca", "2a", 0, 0, 0], ["Ag", "8f", 0.25, 0.25, 0.25], ["Zn", "8i", 0.3579, 0, 0], ["Zn", "8j", 0.2848, 0.5, 0]], "relaxed_in": "r²SCAN", "before_relaxation": {"source": "a calculated one from the Alexandria database", "space_group": "I4/mmm", "cell": {"a": 8.994, "c": 5.683}, "sites": [["Ca", "2a", 0, 0, 0], ["Ag", "8f", 0.25, 0.25, 0.25], ["Zn", "8i", 0.3568, 0, 0], ["Zn", "8j", 0.2863, 0.5, 0]]}}, "values": {"formation_energy_eV_per_atom": -0.09, "energy_above_hull_meV_per_atom": 81, "cohesive_energy_eV_per_atom": 2.04, "band_gap_eV": 0.0, "states_at_fermi_level_per_eV_per_atom": 0.34, "unenhanced_sommerfeld_coefficient_mJ_per_K2_per_mol_of_atoms": 0.81, "density_g_per_cm3": 7.51, "volume_Å3_per_atom": 16.91, "magnetic_order": "none", "dimensions_of_bonding": 3, "is_polar": false, "nearest_neighbours_Å": {"Zn–Zn": 2.54, "Ag–Zn": 2.64, "Ca–Zn": 3.2}, "neighbours": {"Ca": "12 Zn (4 at 3.20 and 8 at 3.36 Å) and 8 Ag at 3.45 Å", "Ag": "8 Zn (4 at 2.64 and 4 at 2.80 Å), 2 Ag at 2.75 Å and 2 Ca at 3.45 Å [icosahedron]", "Zn1": "5 Zn (1 at 2.54, 2 at 2.84 and 2 at 3.03 Å), 4 Ag at 2.80 Å and 1 Ca at 3.20 Å", "Zn2": "4 Ag at 2.64 Å, 6 Zn (2 at 2.72, 2 at 2.84 and 2 at 3.03 Å) and 2 Ca at 3.36 Å"}, "lowest_mixture_of_other_formulas": [{"formula": "CaAg6Zn6", "space_group": "Immm", "share_of_atoms": 0.66, "formation_energy_eV_per_atom": -0.157, "structure_is_from": "OQMD"}, {"formula": "Ca4Zn51", "space_group": "R-3", "share_of_atoms": 0.319, "formation_energy_eV_per_atom": -0.196, "structure_is_from": "the Materials Project"}, {"formula": "CaAgZn5", "space_group": "Pnma", "share_of_atoms": 0.02, "formation_energy_eV_per_atom": -0.245, "structure_is_by_analogy": true}], "energy_above_that_mixture_meV_per_atom": 81}, "notes_on_the_results": {"notes": ["No lower state came from starting with parallel spins."]}, "run_times": {"relaxation_and_ground_state": ["The learned potential PET-MAD, first guess at the structure, which DFT may not use (13 atoms): 5 s on 4 vCPUs (AMD EPYC).", "r²SCAN single point, 5 runs (13 atoms): from 17 s (160 k-points, light settings) to 32 s (384 k-points) on 4 vCPUs (Intel Xeon), summing to 2.1 min.", "r²SCAN relaxation (13 atoms, 180 k-points, 5 steps): 13 s on 16 vCPUs (Intel Xeon).", "r²SCAN single point with band energies (13 atoms, 256 k-points, bands at 139 k-points): 13 s on 16 vCPUs (Intel Xeon).", "Together these used 16 vCPU-minutes."]}}